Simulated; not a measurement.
{"formula": "HfB2O5", "space_group": "P2_1/c", "property": "relaxed structure and ground state", "method": {"name": "revPBE+D3", "program": "dft", "in_general": "The crystal is relaxed with density functional theory in a plane-wave PAW code, using revPBE+D3, with spin. That is revPBE, a GGA functional, with the D3(BJ) correction for dispersion forces. DFT starts from a learned potential's guess (PET-MAD or PET-OMat) where that lies near the starting structure, and from the starting structure too where the guess goes far. A few collinear magnetic orders are tried wherever a moment survives, and the relaxation keeps the starting symmetry unless such an order lowers it. All this is at 0 K, for perfectly ordered crystals, without zero-point energy, spin–orbit coupling or a Hubbard U."}, "structure": {"cell": {"a": 4.404, "b": 6.938, "c": 8.995, "beta": 90.82}, "sites": [["Hf", "4e", 0.002, 0.113, 0.1708], ["B", "4e", 0.4645, 0.0864, 0.6661], ["B", "4e", 0.4726, 0.7293, 0.5766], ["O", "4e", 0.2127, 0.5891, 0.8217], ["O", "4e", 0.2319, 0.5966, 0.532], ["O", "4e", 0.3046, 0.1554, 0.8078], ["O", "4e", 0.3277, 0.605, 0.1501], ["O", "4e", 0.3459, 0.2208, 0.5539]], "relaxed_in": "revPBE+D3", "starting_structure": "a calculated one from the Materials Project", "before_relaxation": {"space_group": "P2_1/c", "cell": {"a": 4.373, "b": 6.889, "c": 8.959, "beta": 90.62}, "sites": [["Hf", "4e", 0.0008, 0.1119, 0.1705], ["B", "4e", 0.464, 0.0869, 0.6668], ["B", "4e", 0.4731, 0.7287, 0.5762], ["O", "4e", 0.2123, 0.5904, 0.8201], ["O", "4e", 0.2306, 0.5965, 0.5317], ["O", "4e", 0.3034, 0.155, 0.8086], ["O", "4e", 0.329, 0.6052, 0.1508], ["O", "4e", 0.3464, 0.2224, 0.5553]]}}, "values": {"volume_Å3_per_atom": 8.59, "density_g_per_cm3": 6.77, "formation_energy_eV_per_atom": -2.739, "band_gap_eV": 4.52, "least_direct_gap_eV": 4.66, "magnetic_order": "none"}, "notes_on_the_results": {"notes": ["Relaxed HfB₂O₅: space group P2_1/c, 32 atoms in the primitive cell, 8.59 Å³ per atom, 6.77 g/cm³", "Neighbours: Hf has 8 O at 2.09 to 2.41 Å. B1 and B2 have 4 O at 1.42 to 1.54 Å. O1 and O2 have 1 B at 1.42 to 1.46 Å and 2 Hf at 2.09 to 2.27 Å. O3 has 2 B at 1.51 and 1.54 Å (112° apart) and 2 Hf at 2.31 and 2.41 Å. O4 and O5 have 2 B at 1.46 to 1.48 Å (120 to 125° apart) and 1 Hf at 2.18 to 2.19 Å. The shortest Hf–Hf distance is 3.45 Å.", "Formation energy: −2.739 eV per atom, from hcp Hf (space group P6_3/mmc), α-rhombohedral B (space group R-3m) and O₂ molecules.", "Magnetism: no moments survive from a start with parallel spins.", "Band gap (revPBE+D3): 4.52 eV, indirect, from the zone-boundary point k = (0.5, 0, 0) to Γ. The least direct gap is 4.66 eV, at a point near k = (0.03, 0.2, −0.11). Here k is in the reciprocal axes of the conventional cell."]}, "run_times": {"this_calculation": ["The learned potential PET-MAD, first guess at the structure, which DFT may not use (32 atoms): 17 s on 4 vCPUs (Intel Xeon).", "revPBE+D3 single point (32 atoms, 36 k-points, spin-polarised): 19 s on 4 vCPUs (AMD EPYC).", "revPBE+D3 single point (32 atoms, 144 k-points): 15 s on 16 vCPUs (AMD EPYC).", "revPBE+D3 relaxation (32 atoms, 36 k-points, 6 steps): 9 s on 16 vCPUs (AMD EPYC).", "revPBE+D3 single point with band energies (32 atoms, 36 k-points, bands at 93 k-points): 12 s on 16 vCPUs (AMD EPYC).", "revPBE+D3 single point with band energies, 2 runs (32 atoms, 36 k-points): 14 s (bands at 30 k-points) and 30 s (bands at 17 k-points) on 4 vCPUs.", "s-dftd3, D3 dispersion energies at several volumes (32 atoms): 1 s on 4 vCPUs (AMD EPYC).", "Together these used 15 vCPU-minutes."]}}